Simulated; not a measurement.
{"formula": "Rb2KAgF5", "space_group": "C2/m", "property": "magnetic ground state among collinear orders", "method": {"name": "r²SCAN", "program": "dft", "known_error": "On insulators without a U in our tests, it told rightly whether a magnet has a net moment or is an antiferromagnet in 124 of 135, missed measured ordered moments by 0.4 μB on average, and gave an order to 9 of 22 that really have none. Its competing phases and elements may have used any of our builds. Put on one zero, their energies agreed within 0.13 meV per atom in nine of ten, but about one magnetic run in fifty ended in another state."}, "notes": ["The moments are spins alone, and a site's is that within a sphere whose radius is about 0.4 of its atom's shortest bond."], "caution": "Some of these results are doubtful; see the notes after them.", "values": {"magnetic_order": "antiferromagnetic", "kind_of_order_is_decided_in_this_method": true, "net_moment_μB_per_formula_unit": 0.0, "site_moments_μB": {"Ag": [0.36, -0.36]}, "list_of_orders": [{"order": "the ground state's order (spins opposed in all of the Ag–Ag pairs at 4.12 Å, all at 6.33 Å and half at 7.65 Å)", "energy_meV_per_magnetic_atom": -10.3}, {"order": "spins opposed in all of the Ag–Ag pairs at 4.12 Å, half at 6.33 Å and half at 7.65 Å", "energy_meV_per_magnetic_atom": -10.1}, {"order": "spins opposed in all of the Ag–Ag pairs at 4.12 Å, none at 6.33 Å and half at 7.65 Å", "energy_meV_per_magnetic_atom": -5.4}, {"order": "parallel spins (0.1 μB on Ag)", "energy_meV_per_magnetic_atom": 0}]}, "structure": {"cell": {"a": 7.048, "b": 13.3, "c": 4.104, "beta": 115.29}, "sites": [["Rb", "4g", 0, 0.2854, 0], ["K", "2c", 0, 0, 0.5], ["Ag", "2d", 0, 0.5, 0.5], ["F", "2b", 0, 0.5, 0], ["F", "8j", 0.2496, 0.1234, 0.3255]], "relaxed_in": "r²SCAN", "starting_structure": "a calculated one from the Alexandria database"}, "ground_state": {"method": "r²SCAN", "program": "dft", "energy_above_hull_meV_per_atom": 67}, "notes_on_the_results": {"notes": ["By their coarse meshes of k-points, the list's energies can be several meV off.", "The crystal's relaxation began in space group Immm with 9 atoms in the primitive cell, and didn't keep that symmetry.", "Spins are opposed in all of the Ag–Ag pairs at 4.10 Å. The pairs that F bridges at over 140° are Ag–F–Ag at 4.10 Å (180°), all opposed.", "This is the lowest state found from eight collinear starts. The list's distances and energies, per Ag, are from rougher runs with fewer k-points, on the structure relaxed from parallel spins. With the two compared states relaxed and with the full k-points, this state lies 62 meV per Ag below parallel spins. The list leaves out further states, from 0.0 up.", "This order ends lower than in the list, after a relaxation that strains the crystal by up to 8.8% and shifts atoms by up to 0.31 Å.", "This order's structure is far from that of the state with which it's compared, and no relaxation from it ended with parallel spins, so their difference needn't be a coupling of the spins.", "Without a U, the gap in r²SCAN of a compound with moments on an open d shell can be several times too narrow."]}}